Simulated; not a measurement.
{"formula": "Ba3InGe", "space_group": "C2/m", "property": "Bader charges", "method": {"name": "r²SCAN, with Bader's analysis of the density", "program": "our DFT code", "known_error": "In our tests on over 100 crystals, our DFT code's and VASP's mean charges of an element differed by 0.01 e in the median, and by about 0.3 e at most, in perchlorates, where our DFT code's match a calculation with all the electrons."}, "notes": ["Sites are numbered by element in the order of the structure's list, and are given only where an element's atoms differ by 0.05 e or more.", "A Bader charge is not an oxidation state: in a salt it's usually smaller, and in an alloy it also counts how the atoms share the space.", "Our own script averages the atoms' charges, and gives any maximum of the density on a bond between two like atoms of a non-metal or metalloid to those atoms."], "caution": "The crystal's structure or ground state is in some doubt; see the notes after the results.", "values": {"mean_charges_e": {"Ba": 1.05, "In": -1.51, "Ge": -1.63}, "charges_of_unlike_sites_e": {"Ba1": 1.04, "Ba2": 1.12, "Ba3": 0.98}, "mean_basin_volumes_Å3": {"Ba": 34.5, "In": 52.9, "Ge": 44.6}}, "structure": {"cell": {"a": 16.347, "b": 5.652, "c": 8.767, "beta": 97.32}, "sites": [["Ba", "4i", 0.0354, 0, 0.3011], ["Ba", "4i", 0.2486, 0, 0.6646], ["Ba", "4i", 0.3989, 0, 0.1393], ["In", "4i", 0.1918, 0, 0.0523], ["Ge", "4i", 0.4229, 0, 0.5153]], "relaxed_in": "r²SCAN", "starting_structure": "a calculated one from the Alexandria database"}, "ground_state": {"method": "r²SCAN", "program": "our DFT code", "energy_above_hull_meV_per_atom": 104, "magnetic_order": "none"}, "notes_on_the_results": {"notes": ["The remaining notes are on the crystal's structure and ground state.", "The crystal's relaxation moved far from the starting structure.", "In r²SCAN, a gap as narrow as this crystal's is often half the real one, or less."]}, "run_times": {"this_property": ["Our DFT code, r²SCAN single point with Bader charges (10 atoms, 225 k-points): 14 s on 16 vCPUs (Intel Xeon)."]}}